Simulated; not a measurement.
{"series": "The ions of Si(OMe)₄₋ₙ(OEt)ₙ, in the gas", "what_changes": "the number of OMe ligands that OEt replaces, n", "about": "These values are gathered from the members' own records, and the series may have further members that aren't given here. A pair of members is compared in the methods that have both. The methods disagree on it if two put it in opposite orders, each by more than any stated margin, and it's otherwise too close to tell if one is within that margin. Signs are counted likewise. A percentage is null where the mean size is within the margin. Agreement between methods doesn't show that they're right.", "quantities": [{"quantity": "the vertical ionisation energy, in eV", "methods_and_checks": ["Single points in PySCF, in a triple-zeta basis with diffuse functions (quadruple zeta for CCSD(T)), on ωB97X-D3(BJ) structures, with a shared spin–orbit shift and, unless the value is vertical, zero-point energy. A member may never have been made. The check that follows covers only the members that are marked as within it. On 58 measured vertical ionisation energies of main-group molecules (all closed-shell, and mostly halides, hydrides and organics), ωB97M-V is off by a mean of 0.14 eV (1.3%), which passes the limit of 3% that was set beforehand, as do its trends."], "members": [{"member": "Si(OMe)4", "ωB97M-V": 10.44, "PBE0-D3(BJ)": 9.88, "r²SCAN-D4": 9.4, "B2GP-PLYP-D3(BJ)": 10.26, "CCSD(T)": 10.69}, {"member": "Si(OMe)3(OEt)", "ωB97M-V": 10.29, "PBE0-D3(BJ)": 9.75, "r²SCAN-D4": 9.27, "B2GP-PLYP-D3(BJ)": 10.25}, {"member": "Si(OEt)4", "ωB97M-V": 10.04, "PBE0-D3(BJ)": 9.45, "r²SCAN-D4": 8.97, "B2GP-PLYP-D3(BJ)": 9.95}], "agreement": {"margin": 0.05, "all methods": {"on_each_member's_sign": {"agree": 3, "disagree": 0}, "on_each_pair's_order": {"agree": 2, "disagree": 0, "too_close_to_tell": 1}}, "PBE0-D3(BJ) against ωB97M-V": {"on_each_member's_sign": {"agree": 3, "disagree": 0}, "on_each_pair's_order": {"agree": 3, "disagree": 0}, "mean_difference": -0.563, "mean_absolute_difference_as_percent_of_the_mean_size": 5.5, "mean_absolute_difference_in_changes_between_members_as_percent_of_their_mean_size": 12.5}, "r²SCAN-D4 against ωB97M-V": {"on_each_member's_sign": {"agree": 3, "disagree": 0}, "on_each_pair's_order": {"agree": 3, "disagree": 0}, "mean_difference": -1.04, "mean_absolute_difference_as_percent_of_the_mean_size": 10.2, "mean_absolute_difference_in_changes_between_members_as_percent_of_their_mean_size": 12.5}, "B2GP-PLYP-D3(BJ) against ωB97M-V": {"on_each_member's_sign": {"agree": 3, "disagree": 0}, "on_each_pair's_order": {"agree": 2, "disagree": 0, "too_close_to_tell": 1}, "mean_difference": -0.103, "mean_absolute_difference_as_percent_of_the_mean_size": 1.0, "mean_absolute_difference_in_changes_between_members_as_percent_of_their_mean_size": 35.0}}}, {"quantity": "the adiabatic ionisation energy, in eV", "methods_and_checks": ["Single points in PySCF, in a triple-zeta basis with diffuse functions (quadruple zeta for CCSD(T)), on ωB97X-D3(BJ) structures, with a shared spin–orbit shift and, unless the value is vertical, zero-point energy. A member may never have been made. Each ion has the lowest form that any start reached. Other isomers weren't searched for, and may lie lower. The check that follows covers only the members that are marked as within it. On 34 measured adiabatic ionisation energies of main-group molecules (mostly small hydrides, halides and alkyls, and none of Ga, In, Sn or Zn), ωB97M-V is off by a mean of 0.16 eV (1.6%), which passes the limit of 3% that was set beforehand, as do its trends."], "members": [{"member": "Si(OMe)4", "ωB97M-V": 9.63, "PBE0-D3(BJ)": 9.3, "r²SCAN-D4": 9.02, "B2GP-PLYP-D3(BJ)": 9.6, "CCSD(T)": 9.82}, {"member": "Si(OMe)3(OEt)", "ωB97M-V": 9.46, "PBE0-D3(BJ)": 9.24, "r²SCAN-D4": 8.99, "B2GP-PLYP-D3(BJ)": 9.51}, {"member": "Si(OEt)4", "ωB97M-V": 9.3, "PBE0-D3(BJ)": 9.07, "r²SCAN-D4": 8.8, "B2GP-PLYP-D3(BJ)": 9.36}], "agreement": {"margin": 0.05, "all methods": {"on_each_member's_sign": {"agree": 3, "disagree": 0}, "on_each_pair's_order": {"agree": 2, "disagree": 0, "too_close_to_tell": 1}}, "PBE0-D3(BJ) against ωB97M-V": {"on_each_member's_sign": {"agree": 3, "disagree": 0}, "on_each_pair's_order": {"agree": 3, "disagree": 0}, "mean_difference": -0.26, "mean_absolute_difference_as_percent_of_the_mean_size": 2.7, "mean_absolute_difference_in_changes_between_members_as_percent_of_their_mean_size": 33.3}, "r²SCAN-D4 against ωB97M-V": {"on_each_member's_sign": {"agree": 3, "disagree": 0}, "on_each_pair's_order": {"agree": 2, "disagree": 0, "too_close_to_tell": 1}, "mean_difference": -0.527, "mean_absolute_difference_as_percent_of_the_mean_size": 5.6, "mean_absolute_difference_in_changes_between_members_as_percent_of_their_mean_size": 42.4}, "B2GP-PLYP-D3(BJ) against ωB97M-V": {"on_each_member's_sign": {"agree": 3, "disagree": 0}, "on_each_pair's_order": {"agree": 3, "disagree": 0}, "mean_difference": 0.0267, "mean_absolute_difference_as_percent_of_the_mean_size": 0.5, "mean_absolute_difference_in_changes_between_members_as_percent_of_their_mean_size": 27.3}}}, {"quantity": "the peak of the total cross section for ionisation by electrons, in Å²", "methods_and_checks": ["The binary-encounter-Bethe (BEB) model, on PySCF's Hartree–Fock orbitals with its threshold moved to DFT's ionisation energy, or on G₀W₀'s levels from ωB97X-D3(BJ). Both have core potentials beyond Ne. On 13 measured peak cross sections of main-group molecules (etchants, CO2 and halides of Si, Ga, Ge and Sn), BEB on Hartree–Fock's levels is off by a mean of 1.54 Å² (20.6%), and it misses the limits that were set beforehand (20% in values, 50% in their differences, and 85% of those with the right sign). On those 13, BEB on G₀W₀'s levels is off by 22.7%, and misses the limits too. On 7 more (alcohols, oxides of nitrogen and C2H2), which are too few to judge, the two are off by 12.5% and 20.6%, or 16.1% and 19.5% with a rough value for SiMe4."], "members": [{"member": "Si(OMe)4", "BEB on Hartree–Fock's levels": 19.1, "BEB on G₀W₀'s levels": 21.5}, {"member": "Si(OMe)3(OEt)", "BEB on Hartree–Fock's levels": 21.3, "BEB on G₀W₀'s levels": 24.4}, {"member": "Si(OEt)4", "BEB on Hartree–Fock's levels": 29.2, "BEB on G₀W₀'s levels": 33.1}], "agreement": {"BEB on G₀W₀'s levels against BEB on Hartree–Fock's levels": {"on_each_member's_sign": {"agree": 3, "disagree": 0}, "on_each_pair's_order": {"agree": 3, "disagree": 0}, "mean_difference": 3.13, "mean_absolute_difference_as_percent_of_the_mean_size": 13.5, "mean_absolute_difference_in_changes_between_members_as_percent_of_their_mean_size": 14.9}}}, {"quantity": "the mean static electronic polarisability, in Å³", "methods_and_checks": ["ωB97M-V without its VV10 term, in PySCF, with all electrons in x2c-TZVPPall and diffuse functions. The polarisability is the electronic part alone, from the dipole in small static fields. The check that follows covers only the members that are marked as within it. On 16 measured polarisabilities (of hydrides, halides, three metallocenes and OsO4), ωB97M-V is off by a mean of 0.31 Å³ (3.6%), which passes the limit of 6% that was set beforehand, as do its trends."], "members": [{"member": "Si(OMe)4", "ωB97M-V": 13.1}, {"member": "Si(OMe)3(OEt)", "ωB97M-V": 14.9}, {"member": "Si(OEt)4", "ωB97M-V": 20.2}]}]}